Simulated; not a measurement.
{"formula": "Pb5Te4Se", "space_group": "I4/mmm", "property": "electric field gradients and quadrupole couplings", "method": {"name": "r²SCAN+rVV10", "program": "dft", "known_error": "In our tests on 74 crystals, 83 quadrupole couplings of various elements lay typically 10% from the measured ones, and within 25% four times in five, though small ones can be far off."}, "notes": ["The gradients are for atoms at rest. Vzz is the tensor's principal value of largest size. A site's number counts its element's sites in the structure's order.", "Spin–orbit coupling is left out, which can move the gradients at and beside Pb and Te. In our tests it moved some heavy elements' by next to nothing, and Bi's in Bi₂Se₃ by over half.", "We haven't compared a gradient at Pb1, Pb2 and Pb3 with measurement, so the known error doesn't cover it.", "The remaining notes are on the crystal's structure and ground state.", "Without spin–orbit coupling, the gap in r²SCAN+rVV10 of a compound of Pb, Bi or Po can be far wider than the real one, as it is in PbTe and Bi₂Te₃.", "With spin–orbit coupling a gap in r²SCAN+rVV10 is usually too narrow, so it needn't be nearer the real one than the gap without."], "structure": {"cell": {"a": 4.547, "c": 32.092}, "sites": [["Pb", "2a", 0, 0, 0], ["Pb", "4e", 0, 0, 0.2013], ["Pb", "4e", 0, 0, 0.4045], ["Te", "4e", 0, 0, 0.0998], ["Te", "4e", 0, 0, 0.3019], ["Se", "2b", 0, 0, 0.5]], "relaxed_in": "r²SCAN+rVV10", "starting_structure": "a calculated one from the Materials Project"}, "values": {"sites": {"Pb1": {"Vzz_1e21_V_per_m2": -22.3, "asymmetry": 0.0, "Vzz_axis": "along c (towards a neighbouring Te)"}, "Pb2": {"Vzz_1e21_V_per_m2": 3.31, "asymmetry": 0.0, "Vzz_axis": "along c (towards a neighbouring Te)"}, "Pb3": {"Vzz_1e21_V_per_m2": 6.25, "asymmetry": 0.0, "Vzz_axis": "along c (along its bonds to Se and Te)"}, "Te1": {"Vzz_1e21_V_per_m2": -0.6, "asymmetry": 0.0}, "Te2": {"Vzz_1e21_V_per_m2": 0.127, "asymmetry": 0.0}, "Se": {"Vzz_1e21_V_per_m2": 1.18, "asymmetry": 0.0}}}, "ground_state": {"method": "r²SCAN+rVV10", "program": "dft", "energy_above_hull_meV_per_atom": 15, "magnetic_order": "none"}, "notes_on_the_results": {"notes": ["By Löwdin's projections, Pb1's p orbital along the axis of Vzz holds 0.61 electrons, and the two across it 0.51 each on average; Pb2's p orbital along the axis of Vzz holds 0.59 electrons, and the two across it 0.61 each on average; Pb3's p orbital along the axis of Vzz holds 0.57 electrons, and the two across it 0.60 each on average. These counts move charge from anions to cations, so they compare only between sites with like neighbours, and to about 0.03 electron. In our tests an imbalance of under 0.2 electron followed the gradient poorly."]}, "run_times": {"this_property": ["r²SCAN+rVV10 single point with electric field gradients (10 atoms, 128 k-points): 25 s on 4 vCPUs (Intel Xeon).", "r²SCAN+rVV10 single point (10 atoms, 128 k-points): 29 s on 4 vCPUs (Intel Xeon).", "Together these used 3.6 vCPU-minutes."]}}